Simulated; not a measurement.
{"step": "Al(Me-amd)* → Al* + Me-amd*", "abbreviations": {"Me-amd": "N,N'-dimethylacetamidinate, C4H9N2"}, "face": "Ru(10-15)", "about": "Part of a network of reactions for the thermal atomic layer deposition of Ru on itself. The slab was cut from the crystal at rev-vdW-DF2's lattice (a = 2.711, c = 4.276 Å), and is 7.2 Å thick, with its lowest 50% of atoms held. It has narrow (0001) terraces, between steps of both close-packed sorts. In rev-vdW-DF2's tests of this slab with Cl, CO and an adatom, a finer k-mesh than the energies' moved an energy of adsorption by up to 0.01 eV (0.6%), a wider cell (where the site was the same) by 0.01 eV (0.6%), and more held layers by 0.13 eV (7.0%), where the percentages are of those energies' mean size.", "method": "Plane-wave PAW DFT in our DFT code. rev-vdW-DF2 made the structures and vibrations, from starts that learned potentials proposed, and r²SCAN+rVV10, optB88-vdW and RPBE are single points on those structures. optB88-vdW is close kin to rev-vdW-DF2, so their agreement shows little, and RPBE has no dispersion, so it binds large fragments too weakly. A star marks what is adsorbed. Each fragment is alone in its cell on a clean face, where a film that grows is crowded and rough. Energies are electronic, with no zero-point energy unless they say so. The slab is Ru80, with its lowest 40 atoms held, in a cell of 1.35 nm² by 25 Å, with a dipole correction. Its k-mesh is 2×2 shifted for structures and 3×3 for energies, which are extrapolated from a Gaussian smearing of 0.2 eV. Each energy had a search for lower electronic states. rev-vdW-DF2's also tested for a magnet, and the other methods have spin only where it found one. Wavenumbers are with the slab held still, so by the reduced mass the stretch of a bond to one of its atoms is too low, by up to about half where that atom is much the lighter. Reactants and products are each at their lowest found, and apart, from runs that aren't among those timed here. Atoms count as bonded within 1.22 times the sum of their covalent radii plus 0.1 Å, and hollows of different stacking aren't told apart.", "search": "The learned potential PET-MAD began 32 scans, and refined the lowest, which it also tried at 24 other places. Another learned potential climbed from 32 copies of the lowest tops. DFT tried 2 of the lowest paths, and a lower one may exist. Moves between sites and conformers are taken to be faster than the step. One calculator jumped between all these structures, which is the likely cause of any warning on its trajectory's energy.", "known_errors": ["Against 15 barriers of small molecules on Ru, Rh, Ir and NiAl, derived from measurements (three are those of functionals that match molecular beams, one of them RPBE), the mean absolute error was 0.41 eV (46% of the mean size) in rev-vdW-DF2, 0.50 (55%) in r²SCAN+rVV10, 0.35 (39%) in optB88-vdW and 0.16 (18%) in RPBE. On average rev-vdW-DF2 put the 7 from the gas 0.56 eV (77%) too low, the 5 splittings on the surface 0.29 eV (31%) too low and the 3 recombinations 0.28 eV (22%) too high. In rev-vdW-DF2, 29 differences between them of over 0.2 eV (0.87 on average) were 58% off, and 86% had the right sign. So rev-vdW-DF2 missed our pass mark (0.2 eV and 25%, with differences under 50% off and 85% right in sign). RPBE met it. Trends between faces are barely tested. No measured case had a halogen, a precursor or a large ligand, or was on Mo or a silicide.", "In all 26 whole reactions that were checked against tabulated enthalpies (of metal halides, carbonyls and RuO₄), all four methods put the way from the gaseous precursor to the film too far uphill, by a mean 1.6 to 1.9 eV a molecule (47% to 57% of the mean size). Their spread doesn't show this error, and how it's shared among the steps is unknown.", "A random 162 steps were searched again on PET-MAD alone, about three times as hard and from another seed. In rev-vdW-DF2 its top was over 0.1 eV lower (about 14% of a typical barrier) in 24, and that much higher in 11. Only 10 of the lower ones were converged saddles that lead to the products, and those were at most 0.5 eV lower.", "As a test of the program alone, VASP made r²SCAN+rVV10 single points on the same structures for 1099 steps of smaller fragments without spin. Its barriers differed from our DFT code's by a mean 0.004 eV (0.6% of their mean size), and by at most 0.03."], "outcome": "The top is a saddle that was converged on DFT's forces, with a negative curvature along its mode. DFT relaxations from its two sides gave the structures before and after it. Those could stop at 0.05 eV/Å, so either may be a shelf and no true minimum.", "top_above_the_reactants_eV": {"rev-vdW-DF2": 0.32, "r²SCAN+rVV10": 0.34, "optB88-vdW": 0.3, "RPBE": 0.23, "range": "0.11 eV, 37% of their mean size (0.04 eV without RPBE)"}, "reaction_energy_eV": {"rev-vdW-DF2": -0.25, "r²SCAN+rVV10": -0.33, "optB88-vdW": -0.27, "RPBE": -0.31, "range": "0.08 eV, 28% of their mean size (0.08 eV without RPBE)", "signs": "agree"}, "rates": {"about": "By transition-state theory, at kT/h over the highest in free energy of the top and the two sides, with no tunnelling, diffusion or count of equivalent paths. Where two fragments meet, a constant is per site, and is to be multiplied by both coverages. The adsorbate's atoms vibrate harmonically on a rigid slab, with imaginary modes and those under 50 cm⁻¹ raised to that, which understates the entropy of what is loosely bound.", "°C": [200, 300, 400], "forward": {"rev-vdW-DF2_zero_point_change_to_the_top_eV": -0.01, "rev-vdW-DF2_prefactor_over_the_top_at_300_°C_per_s": "1.6e+13", "log10_rate_constant_per_s": {"rev-vdW-DF2": [9.9, 10.5, 10.9], "r²SCAN+rVV10": [9.6, 10.3, 10.7], "optB88-vdW": [10.1, 10.7, 11.1], "RPBE": [10.9, 11.3, 11.6], "range": [1.3, 1.0, 0.9], "range_without_RPBE": [0.5, 0.4, 0.4]}}, "backward": {"rev-vdW-DF2_zero_point_change_to_the_top_eV": -0.01, "rev-vdW-DF2_prefactor_over_the_top_at_300_°C_per_s": "3.4e+12", "log10_rate_constant_per_s": {"rev-vdW-DF2": [6.5, 7.6, 8.3], "r²SCAN+rVV10": [5.5, 6.7, 7.6], "optB88-vdW": [6.6, 7.6, 8.4], "RPBE": [6.9, 7.9, 8.6], "range": [1.4, 1.2, 1.0], "range_without_RPBE": [1.1, 0.9, 0.8]}}}, "in_rev-vdW-DF2": {"apart": {"Al(Me-amd)*": "Al to 5 Ru; N to 1 Ru (×2); C to 1 Ru", "Al*": "Al to 5 Ru", "Me-amd*": "N to 1 Ru (×2)"}, "along_the_path": {"before": {"eV_against_the_top_on_the_structures_mesh": -0.08, "parting_Al1–N12_Å": 2.06, "bonded": "Al to 5 Ru; N to 1 Ru (×2)"}, "top": {"eV_against_the_top_on_the_structures_mesh": 0.0, "parting_Al1–N12_Å": 2.48, "bonded": "Al to 5 Ru; N to 1 Ru (×2)"}, "after": {"eV_against_the_top_on_the_structures_mesh": -0.19, "parting_Al1–N12_Å": 3.42, "bonded": "Al to 5 Ru; N to 1 Ru (×2)"}}, "at_the_top": {"bonds_to_the_slab_Å": {"Al1–Ru(s)": [2.52, 2.54, 2.64, 2.67, 2.68], "N6–Ru(s)": [2.07], "N12–Ru(s)": [2.09]}, "own_bonds_Å": {"C2–N6": 1.47, "N6–C7": 1.33, "C7–C8": 1.51, "Al1–N12": 2.48, "C7–N12": 1.37, "N12–C13": 1.48}, "bader_charge_e": 0.81, "bader_charges_e": {"Al1": 1.28, "C2": 0.31, "N6": -1.09, "C7": 0.99, "C8": 0.01, "N12": -1.16, "C13": 0.3}, "work_function_eV": {"clean": 4.87, "with_it": 3.89}, "d_band_centre_of_the_bonded_atoms_when_clean_eV": -1.43, "largest_move_of_a_slab_atom_Å": 0.1, "wavenumbers_cm-1": "100i 63 72 87 105 137 152 177 198 200 233 241 284 313 358 415 517 556 623 802 947 993 1007 1058 1075 1085 1102 1121 1314 1347 1367 1393 1395 1402 1412 1419 1434 1450 1471 2840 2904 2920 2943 2966 2974 2982 3009 3058", "structure_Å": "Al1 0.00 0.00 0.56; C2 1.09 -4.90 2.25; H3 1.57 -5.73 1.70; H4 0.01 -5.01 2.10; H5 1.34 -5.02 3.32; N6 1.59 -3.62 1.71; C7 1.28 -2.52 2.38; C8 0.48 -2.60 3.66; H9 -0.36 -3.29 3.53; H10 0.07 -1.62 3.93; H11 1.09 -2.96 4.50; N12 1.65 -1.30 1.89; C13 2.09 -0.30 2.89; H14 3.02 -0.64 3.37; H15 2.29 0.65 2.38; H16 1.33 -0.11 3.67; Ru(s) -0.24 1.43 -1.53; Ru(s) 0.07 -1.36 -1.55; Ru(s) -2.32 -0.21 -0.68; Ru(s) 2.00 1.64 -0.12; Ru(s) 2.36 -1.08 -0.07; Ru(s) 2.59 -3.73 -0.09"}}, "run_times": ["a search for a fragment's poses with the learned potential PET-MAD (96 atoms): 841 s on 16 vCPUs (AMD EPYC).", "a search for a step's saddles with the learned potential PET-MAD (96 atoms): 1,227 s on 16 vCPUs (Intel Xeon).", "rev-vdW-DF2 search for a saddle and its ends in our DFT code, with the learned potential PET-MAD choosing the steps (96 atoms): 679 s on 16 vCPUs (AMD EPYC).", "rev-vdW-DF2 relaxation of a slab in our DFT code (80 atoms): 45 s on 16 vCPUs (AMD EPYC).", "rev-vdW-DF2 single point on a slab in our DFT code, with a search for lower electronic states, 3 runs (80 to 96 atoms): 31 to 407 s each on 16 vCPUs (AMD EPYC).", "r²SCAN+rVV10 single point on a slab in our DFT code, with a search for lower electronic states, 2 runs (80 to 96 atoms): 170 to 345 s each on 16 vCPUs (AMD EPYC).", "optB88-vdW single point on a slab in our DFT code, with a search for lower electronic states, 2 runs (80 to 96 atoms): 45 to 128 s each on 16 vCPUs (AMD EPYC).", "RPBE single point on a slab in our DFT code, with a search for lower electronic states, 2 runs (80 to 96 atoms): 39 to 82 s each on 16 vCPUs (AMD EPYC, Intel Xeon).", "searches for saddles and their ends with a learned potential, and not DFT (96 atoms): 35 s on one shared H100.", "rev-vdW-DF2 force constants of an adsorbate by finite differences in our DFT code, 3 runs (96 atoms): 709 to 2,883 s each on 16 vCPUs (AMD EPYC, Intel Xeon)."]}